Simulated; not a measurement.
{"formula": "Rb2KEuCl6", "space_group": "R-3m", "property": "magnetic ground state among collinear orders", "method": {"name": "r²SCAN+rVV10", "program": "dft", "known_error": "On compounds whose moments are Eu's in our tests, it told rightly whether a magnet has a net moment or is an antiferromagnet in 40 of 65, gave a net moment to 25 of the 51 antiferromagnets, and gave moments to all 6 that have no magnetic order. Its competing phases and elements may have used any of our builds. Put on one zero, their energies agreed within 0.13 meV per atom in nine of ten, but about one magnetic run in fifty ended in another state."}, "notes": ["The moments are spins alone, and a site's is that within a sphere whose radius is about 0.4 of its atom's shortest bond.", "r²SCAN puts Eu's filled 4f levels too high, which narrows the gap of a compound of divalent Eu or closes it, and its volume can be 5% too small. It also binds trivalent Eu too weakly, by about 0.6 eV for each Eu atom beyond its usual error, in our test against measurement.", "Beside the open 4f shell of trivalent Ce, Eu or Yb, the gap in r²SCAN+rVV10 usually opens at the 4f levels, and was 4 to 8 times too narrow in our tests on five oxides."], "caution": "Some of these results are doubtful; see the notes after them.", "values": {"magnetic_order": "ferromagnetic", "kind_of_order_is_decided_in_this_method": false, "net_moment_μB_per_formula_unit": 6.0, "magnetisation_T": 0.2, "site_moments_μB": {"Eu": 6.1, "Cl": -0.03}, "list_of_orders_from_another_structure_or_filling": [{"order": "spins opposed in 2/3 of the Eu–Eu pairs at 7.60 Å and 2/3 at 8.34 Å", "energy_meV_per_magnetic_atom": -0.1}, {"order": "spins opposed in 2/3 of the Eu–Eu pairs at 7.60 Å and 1/3 at 8.34 Å", "energy_meV_per_magnetic_atom": -0.1}, {"order": "parallel spins", "energy_meV_per_magnetic_atom": 0}, {"order": "spins opposed in none of the Eu–Eu pairs at 7.60 Å and all at 8.34 Å", "energy_meV_per_magnetic_atom": 0.0}]}, "structure": {"cell": {"a": 7.603, "c": 21.288}, "sites": [["Rb", "6c", 0, 0, 0.2188], ["K", "3a", 0, 0, 0], ["Eu", "3b", 0, 0, 0.5], ["Cl", "18h", 0.1649, 0.8351, 0.097]], "relaxed_in": "r²SCAN+rVV10", "starting_structure": "a calculated one from the Materials Project"}, "ground_state": {"method": "r²SCAN+rVV10", "program": "dft", "energy_above_hull_meV_per_atom": 74}, "notes_on_the_results": {"notes": ["By their coarse meshes of k-points, the list's energies can be several meV off.", "The runs in the list of orders had another structure, spin state or filling of the orbitals than the ground state, so their energies don't measure the coupling of its spins.", "The crystal's relaxation moved far from the starting structure.", "The crystal's relaxation began in space group Fm-3m with 10 atoms in the primitive cell, and didn't keep that symmetry.", "Its Eu has a moment of about 6 μB, which marks it as trivalent, or nearly so. The real trivalent ion has no moment in its ground state, since its orbital moment, which is left out here, cancels its spin. r²SCAN+rVV10 also puts its one empty majority-spin 4f level at or just above the Fermi level, which closes any real gap or makes it far too narrow.", "The magnetic order is undecided, since the lowest states are too close to rank with confidence. One of them has opposed spins and no net moment, and the values are for another. The spins lie 7.6 Å or more apart and hardly couple, so they would be paramagnetic at all but the lowest temperatures.", "No state is clearly lower than this one, of those found from 11 collinear starts. The list's distances and energies, per Eu, are from rougher runs with fewer k-points, on one structure close to the final one. With the two compared states relaxed and with the full k-points, the best other state lies 0.1 meV per Eu lower. That is so slight that parallel spins are shown by convention. In the rougher runs, an opposed order at −0.1 meV per Eu has a gap in r²SCAN+rVV10 that is 0.09 eV wider than parallel spins'.", "The starting structure's symmetry leaves electrons in a partly filled degenerate level, so strains that split it were tried too, and led to this state.", "Parallel spins gain 385 meV per Eu on leaving the crystal's symmetry, under which the electrons share a degenerate level's orbitals equally. That comes from filling some of those orbitals rather than others, together with the distortion, and mostly from the filling if the atoms hardly move.", "Spin–orbit coupling, which the search of orders leaves out, splits an f shell's levels by itself, so the real crystal may gain nothing by distorting."]}}